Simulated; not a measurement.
{"formula": "Sc4ZrRh", "space_group": "P4/mmm", "property": "orbital make-up of the electronic states", "method": {"name": "r²SCAN, with Löwdin's projections of the states", "program": "our DFT code", "known_error": "In our tests on 61 crystals, our DFT code and VASP agreed within 0.05 eV on a centre and 1 point on a share nine times in ten, but another choice of orbitals often changes a share by 10 to 60% of itself, and typically moves a centre by 0.1 eV, or by 0.3 for an early metal's d and 0.7 for a metal's p."}, "notes": ["Our DFT code projects the states on free atoms' orbitals, made orthogonal by Löwdin's method, and our own script averages over energy, so counts and shares are approximate.", "A shell's centre is the mean energy of the middle 80% of its filled states, over all its element's atoms, and its marks are the means around their 10% and 90% points. Its count includes its share of the bonds, so a formally empty shell has one too.", "Energies are from the Fermi level, and states are counted down to −12 eV, or −17 for Sc 3d and Zr 4d. A shell may have gaps between its marks, so its centre is a mean and needn't be a level. Weight in a distant band can pull a mark far out, and the centre too.", "Densities of states are of both spins, and are converged to about 5%, except beside narrow peaks and in dips. Those at the Fermi level are averaged over about 0.1 eV, so beside a steep edge they take in its tail.", "The rest of the states lies in shells that aren't named, such as most elements' outer s, or in no orbital, as between the atoms. Most metals' empty p shells aren't projected on, so their neighbours' counts and shares take in part of that weight.", "The d shell of Sc is wide enough to take in part of the neighbours' states, so its weight in the filled states and at the Fermi level can be too high."], "caution": "The crystal's structure or ground state is in some doubt; see the notes after the results.", "structure": {"cell": {"a": 3.282, "c": 12.171}, "sites": [["Sc", "2g", 0, 0, 0.3733], ["Sc", "2h", 0.5, 0.5, 0.1794], ["Zr", "1a", 0, 0, 0], ["Rh", "1d", 0.5, 0.5, 0.5]], "relaxed_in": "r²SCAN", "starting_structure": "a calculated one from the Alexandria database"}, "values": {"filled_shells": {"Sc 3d": {"electrons_per_atom": 1.8, "centre_eV": -1.34, "lower_mark_eV": -3.3, "upper_mark_eV": -0.2}, "Zr 4d": {"electrons_per_atom": 3.3, "centre_eV": -1.13, "lower_mark_eV": -2.2, "upper_mark_eV": -0.3}, "Rh 4d": {"electrons_per_atom": 8.5, "centre_eV": -2.98, "lower_mark_eV": -3.9, "upper_mark_eV": -1.9}}, "states_at_the_fermi_level_per_eV_per_atom": 0.99, "mean_states_per_eV_per_atom_in_ranges_from_the_fermi_level": {"−1.5 to 0 eV": 0.95, "−0.3 to 0 eV": 0.96, "0 to 0.3 eV": 1.07, "0 to 1.5 eV": 1.24}, "shares_at_the_fermi_level_percent": {"Sc 3d": 57, "Zr 4d": 19, "Rh 4d": 7, "the rest": 17}, "states_at_the_fermi_level_per_eV_per_atom_of_its_element": {"Sc 3d": 0.84, "Zr 4d": 1.15, "Rh 4d": 0.42}}, "ground_state": {"method": "r²SCAN", "program": "our DFT code", "energy_above_hull_meV_per_atom": 80, "magnetic_order": "antiferromagnetic", "kind_of_order_is_decided_in_this_method": false}, "notes_on_the_results": {"notes": ["Within 1.5 eV of the Fermi level the density of states, per eV and atom and averaged over about 0.1 eV, is highest (1.59) at +0.95 eV. Within 1.5 eV of the Fermi level it is lowest (0.60) at −1.40 eV.", "The remaining notes are on the crystal's structure and ground state.", "The magnetic order is undecided, since the lowest states are too close to rank with confidence. DFT often gives a metal weak moments that the real one lacks, so this one's may not be real."]}, "run_times": {"this_property": ["Our DFT code, r²SCAN single point with density of states (12 atoms, 363 k-points, 1,200-point k-mesh for the density of states, spin-polarised): 31 s on 16 vCPUs (AMD EPYC)."]}}